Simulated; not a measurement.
{"formula": "Ba2MgHfS5", "space_group": "Cmc2_1", "property": "orbital make-up of the electronic states", "method": {"name": "r²SCAN+rVV10, with Löwdin's projections of the states", "program": "our DFT code", "known_error": "In our tests on 61 crystals, our DFT code and VASP agreed within 0.05 eV on a centre and 1 point on a share nine times in ten, but another choice of orbitals often changes a share by 10 to 60% of itself, and typically moves a centre by 0.1 eV, or by 0.3 for an early metal's d and 0.7 for a metal's p."}, "notes": ["Our DFT code projects the states on free atoms' orbitals, made orthogonal by Löwdin's method, and our own script averages over energy, so counts and shares are approximate.", "A shell's centre is the mean energy of the middle 80% of its filled states, over all its element's atoms, and its marks are the means around their 10% and 90% points. Its count includes its share of the bonds, so a formally empty shell has one too.", "Energies are from the valence-band top, and states are counted down to −17 eV. A shell may have gaps between its marks, so its centre is a mean and needn't be a level. Weight in a distant band can pull a mark far out, and the centre too.", "The shares of the highest filled and the lowest empty state are means over any states that are degenerate with them. Those within 0.3 eV can differ, since a flatter band nearby can outweigh that state.", "The rest of the states lies in shells that aren't named, such as most elements' outer s, or in no orbital, as between the atoms. Most metals' empty p shells aren't projected on, so their neighbours' counts and shares take in part of that weight.", "The empty d shell of Ba is projected on for the shares, and not for the counts.", "The d shell of Ba is wide enough to take in part of the neighbours' states, so its weight in the filled states can be too high.", "These states are calculated without spin–orbit coupling, which would split Ba 5p and Hf 5d.", "The remaining notes are on the crystal's structure and ground state.", "The gap in r²SCAN+rVV10 is typically 20 to 30% too narrow, by our tests."], "structure": {"cell": {"a": 3.996, "b": 17.667, "c": 12.826}, "sites": [["Ba", "4a", 0, 0.1072, 0], ["Ba", "4a", 0, 0.1305, 0.3771], ["Mg", "4a", 0, 0.4444, 0.2342], ["Hf", "4a", 0, 0.2119, 0.6662], ["S", "4a", 0, 0.0661, 0.6308], ["S", "4a", 0, 0.2826, 0.0362], ["S", "4a", 0, 0.3067, 0.2998], ["S", "4a", 0, 0.3502, 0.6836], ["S", "4a", 0, 0.5017, 0.4003]], "relaxed_in": "r²SCAN+rVV10", "starting_structure": "a calculated one from the Alexandria database"}, "values": {"filled_shells": {"Ba 5p": {"electrons_per_atom": 6.0, "centre_eV": -11.71, "lower_mark_eV": -12.6, "upper_mark_eV": -10.5}, "Hf 5d": {"electrons_per_atom": 2.5, "centre_eV": null, "lower_mark_eV": null, "upper_mark_eV": -1.4}, "S 3p": {"electrons_per_atom": 5.1, "centre_eV": -1.71, "lower_mark_eV": -3.4, "upper_mark_eV": -0.5}}, "shares_within_0.3_eV_of_the_valence_band_top_percent": {"S 3p": 92, "Ba 5d": 4, "Hf 5d": 1, "the rest": 3}, "shares_within_0.3_eV_of_the_conduction_band_bottom_percent": {"Hf 5d": 64, "Ba 5d": 15, "S 3p": 9, "the rest": 12}, "shares_of_the_highest_filled_state_percent": {"S 3p": 95, "Ba 5d": 2, "the rest": 3}, "shares_of_the_lowest_empty_state_percent": {"Hf 5d": 62, "Ba 5d": 20, "S 3p": 6, "the rest": 12}}, "ground_state": {"method": "r²SCAN+rVV10", "program": "our DFT code", "energy_above_hull_meV_per_atom": 55, "magnetic_order": "none"}, "notes_on_the_results": {"notes": ["Part of Hf 5d lies far down, among the s bands, which pull its lower mark down to −11.3 eV, and can pull its centre too, which comes out at −3.46 eV, so neither is given as a value.", "The highest energy at which Ba 5p holds most of the states is −11.10 eV, with no empty range between that and the next filled states."]}, "run_times": {"this_property": ["Our DFT code, r²SCAN+rVV10 single point with density of states, 2 runs (18 atoms, 147 k-points, 980-point k-mesh for the density of states): 2.2 to 2.3 min each on 16 vCPUs (AMD EPYC).", "Of these, the runs added for the analysis of the shells (methods run: r²SCAN+rVV10) used 35 vCPU-minutes.", "Of these, the runs added for the analysis of the band edges (methods run: r²SCAN+rVV10) used 37 vCPU-minutes.", "A calculation may also rest on runs that weren't added for it."]}}